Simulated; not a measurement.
{"formula": "Mg3As2", "space_group": "P-3m1", "property": "effective masses", "method": {"name": "r²SCAN without spin–orbit coupling or phonons, as the bare bands' conductivity masses, averaged over each edge's carriers at 300 K", "program": "The DFT code and BoltzTraP2 26.3.1", "known_error": "In our tests against HSE06 with spin–orbit coupling, r²SCAN's mean masses were 8% off for the electrons of 12 semiconductors and 13% off for the holes of nine, which were mostly too light."}, "notes": ["A carrier's mass is the harmonic mean over directions.", "The distance to the next band is the least at one k-point, among the states within 0.1 eV of the edge.", "The remaining notes are on the crystal's structure and ground state.", "A real form can lie above another if it is made at high pressure or temperature. DFT can also misrank two forms, as r²SCAN puts rutile above anatase, and hcp Co above bcc.", "The gap in r²SCAN is typically 20 to 30% too narrow, by our tests."], "caution": "The crystal's structure or ground state is in some doubt; see the notes after the results.", "values": {"electron_mass_mₑ": 0.31, "electron_masses_by_direction_mₑ": {"in the ab plane": 0.36, "along c": 0.25}, "electron_density_of_states_mass_mₑ": 0.64, "effective_density_of_conduction_states_at_300_K_per_cm3": 1.3e+19, "conduction_bottom_at": "K", "distance_to_the_next_conduction_band_eV": 0.62, "hole_mass_mₑ": 0.33, "hole_masses_by_direction_mₑ": {"in the ab plane": 1.4, "along c": 0.13}, "hole_density_of_states_mass_mₑ": 0.62, "effective_density_of_valence_states_at_300_K_per_cm3": 1.2e+19, "valence_top_at": "Γ", "distance_to_the_next_valence_band_eV": 0.41}, "structure": {"cell": {"a": 4.261, "c": 6.734}, "sites": [["Mg", "1a", 0, 0, 0], ["Mg", "2d", "1/3", "2/3", 0.3579], ["As", "2d", "1/3", "2/3", 0.7669]], "relaxed_in": "r²SCAN", "starting_structure": "a calculated one from the Materials Project"}, "ground_state": {"method": "r²SCAN", "program": "dft", "energy_above_hull_meV_per_atom": 31, "magnetic_order": "none"}, "notes_on_the_results": {"notes": ["The remaining notes are on the crystal's structure and ground state.", "The crystal lies 31 meV per atom above another structure of this formula, a measured one (COD 1011347) in space group Ia-3."]}, "run_times": {"this_property": ["r²SCAN single point with band energies, 6 runs (5 atoms, 108 k-points): from 5 s (bands at 6 k-points) to 11 s (bands at 320 k-points) on 4 vCPUs (AMD EPYC), summing to 52 s.", "BoltzTraP2, band interpolation and Boltzmann transport (5 atoms, 2 bands, 562 irreducible k-points): 35 s on 4 vCPUs (AMD EPYC).", "Together these used 5.8 vCPU-minutes."]}}